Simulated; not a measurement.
{"formula": "BaSr7Mn3Ti5O24", "space_group": "Cm", "property": "electric field gradients and quadrupole couplings", "method": {"name": "r²SCAN+U (U = 1.7 eV on Mn and 1.4 eV on Ti)", "program": "dft", "known_error": "In our tests on 74 crystals, none a known magnet or with a U, 83 quadrupole couplings lay typically 10% from the measured ones, but small ones can be far off, and in four salts with nearly degenerate d orbitals Fe's Mössbauer splittings were mostly 1.6 to 3 times too large."}, "notes": ["The gradients are for atoms at rest. Vzz is the tensor's principal value of largest size. A coupling is the size of eQVzz/h, for the isotope's tabulated quadrupole moment Q (Stone, IAEA, INDC(NDS)-0833, 2021). A site's number counts its element's sites in the structure's order.", "The gradients are those of the magnetic state, whose order, uneven filling of the orbitals or slight distortion can give a site a gradient or an asymmetry that the structure's symmetry forbids. Where it makes a site's atoms differ, the largest is given. An NQR line leaves out the hyperfine field of that order, which would split it.", "The remaining notes are on the crystal's structure and ground state.", "In our tests on oxides, the gap in r²SCAN with a U missed measured ones by 0.5 eV on average, and was about as often too wide as too narrow.", "r²SCAN+U can choose the wrong magnetic order, or give one to a crystal that really has none."], "caution": "Some of these results are doubtful; see the notes after them.", "structure": {"cell": {"a": 10.983, "b": 10.981, "c": 7.757, "beta": 90.01}, "sites": [["Ba", "2a", 0, 0, 0.0001], ["Sr", "2a", 0.0002, 0, 0.4914], ["Sr", "2a", 0.4969, 0, 0.0005], ["Sr", "2a", 0.4971, 0, 0.4918], ["Sr", "4b", 0.2489, 0.2482, 0.0012], ["Sr", "4b", 0.2488, 0.2486, 0.4919], ["Mn", "2a", 0.25, 0, 0.2471], ["Mn", "4b", 0.4983, 0.2487, 0.2471], ["Ti", "2a", 0.2498, 0, 0.7438], ["Ti", "2a", 0.7464, 0, 0.2474], ["Ti", "2a", 0.7475, 0, 0.7452], ["Ti", "4b", 0.4987, 0.2488, 0.7441], ["O", "2a", 0.2506, 0, 0.4916], ["O", "2a", 0.252, 0, 1.0024], ["O", "2a", 0.7456, 0, 0.9983], ["O", "2a", 0.7481, 0, 0.495], ["O", "4b", 0.1213, 0.3736, 0.2481], ["O", "4b", 0.1231, 0.3753, 0.7452], ["O", "4b", 0.1257, 0.1263, 0.743], ["O", "4b", 0.1266, 0.1268, 0.2517], ["O", "4b", 0.3727, 0.3732, 0.7438], ["O", "4b", 0.3743, 0.3709, 0.2499], ["O", "4b", 0.3743, 0.1242, 0.746], ["O", "4b", 0.3744, 0.1242, 0.2473], ["O", "4b", 0.4993, 0.2466, 1.0019], ["O", "4b", 0.4985, 0.2487, 0.4918]], "relaxed_in": "r²SCAN+U (U = 1.7 eV on Mn and 1.4 eV on Ti)", "starting_structure": "a calculated one from the Materials Project"}, "values": {"sites": {"Ba": {"Vzz_1e21_V_per_m2": 0.45, "asymmetry": 0.87, "isotope": "137Ba", "quadrupole_coupling_size_MHz": 2.58, "highest_NQR_line_MHz": 1.44}, "Sr1": {"Vzz_1e21_V_per_m2": 0.5, "asymmetry": 0.42, "isotope": "87Sr", "quadrupole_coupling_size_MHz": 3.68, "highest_NQR_line_MHz": 0.605}, "Sr2": {"Vzz_1e21_V_per_m2": 0.94, "asymmetry": 0.49, "isotope": "87Sr", "quadrupole_coupling_size_MHz": 6.92, "highest_NQR_line_MHz": 1.13}, "Sr3": {"Vzz_1e21_V_per_m2": 0.41, "asymmetry": 0.09, "isotope": "87Sr", "quadrupole_coupling_size_MHz": 3.0, "highest_NQR_line_MHz": 0.5}, "Sr4": {"Vzz_1e21_V_per_m2": 0.46, "asymmetry": 0.56, "isotope": "87Sr", "quadrupole_coupling_size_MHz": 3.42, "highest_NQR_line_MHz": 0.555}, "Sr5": {"Vzz_1e21_V_per_m2": 1.03, "asymmetry": 0.51, "isotope": "87Sr", "quadrupole_coupling_size_MHz": 7.61, "highest_NQR_line_MHz": 1.24}, "Mn1": {"Vzz_1e21_V_per_m2": -3.81, "asymmetry": 0.02, "Vzz_axis": "along c (towards a neighbouring O)", "isotope": "55Mn", "quadrupole_coupling_size_MHz": 30.4, "highest_NQR_line_MHz": 9.11}, "Mn2": {"Vzz_1e21_V_per_m2": 4.02, "asymmetry": 0.29, "Vzz_axis": "towards a neighbouring O", "isotope": "55Mn", "quadrupole_coupling_size_MHz": 32.1, "highest_NQR_line_MHz": 9.46}, "Ti1": {"Vzz_1e21_V_per_m2": 3.93, "asymmetry": 0.06, "isotope": "49Ti", "quadrupole_coupling_size_MHz": 23.5, "highest_NQR_line_MHz": 5.03}, "Ti2": {"Vzz_1e21_V_per_m2": -4.25, "asymmetry": 0.05, "isotope": "49Ti", "quadrupole_coupling_size_MHz": 25.4, "highest_NQR_line_MHz": 5.44}, "Ti3": {"Vzz_1e21_V_per_m2": 0.56, "asymmetry": 0.34, "isotope": "49Ti", "quadrupole_coupling_size_MHz": 3.36, "highest_NQR_line_MHz": 0.711}, "Ti4": {"Vzz_1e21_V_per_m2": 3.57, "asymmetry": 0.26, "isotope": "49Ti", "quadrupole_coupling_size_MHz": 21.3, "highest_NQR_line_MHz": 4.54}, "O1": {"Vzz_1e21_V_per_m2": 7.72, "asymmetry": 0.02, "isotope": "17O", "quadrupole_coupling_size_MHz": 4.78, "highest_NQR_line_MHz": 1.43}, "O2": {"Vzz_1e21_V_per_m2": 8.18, "asymmetry": 0.07, "isotope": "17O", "quadrupole_coupling_size_MHz": 5.06, "highest_NQR_line_MHz": 1.52}, "O3": {"Vzz_1e21_V_per_m2": 1.89, "asymmetry": 0.27, "isotope": "17O", "quadrupole_coupling_size_MHz": 1.17, "highest_NQR_line_MHz": 0.346}, "O4": {"Vzz_1e21_V_per_m2": 1.81, "asymmetry": 0.07, "isotope": "17O", "quadrupole_coupling_size_MHz": 1.12, "highest_NQR_line_MHz": 0.335}, "O5": {"Vzz_1e21_V_per_m2": 7.71, "asymmetry": 0.13, "isotope": "17O", "quadrupole_coupling_size_MHz": 4.77, "highest_NQR_line_MHz": 1.43}, "O6": {"Vzz_1e21_V_per_m2": 1.83, "asymmetry": 0.27, "isotope": "17O", "quadrupole_coupling_size_MHz": 1.13, "highest_NQR_line_MHz": 0.335}, "O7": {"Vzz_1e21_V_per_m2": 1.95, "asymmetry": 0.56, "isotope": "17O", "quadrupole_coupling_size_MHz": 1.21, "highest_NQR_line_MHz": 0.344}, "O8": {"Vzz_1e21_V_per_m2": 13.1, "asymmetry": 0.05, "isotope": "17O", "quadrupole_coupling_size_MHz": 8.13, "highest_NQR_line_MHz": 2.44}, "O9": {"Vzz_1e21_V_per_m2": 1.93, "asymmetry": 0.35, "isotope": "17O", "quadrupole_coupling_size_MHz": 1.19, "highest_NQR_line_MHz": 0.349}, "O10": {"Vzz_1e21_V_per_m2": 8.03, "asymmetry": 0.14, "isotope": "17O", "quadrupole_coupling_size_MHz": 4.97, "highest_NQR_line_MHz": 1.49}, "O11": {"Vzz_1e21_V_per_m2": 1.86, "asymmetry": 0.54, "isotope": "17O", "quadrupole_coupling_size_MHz": 1.15, "highest_NQR_line_MHz": 0.329}, "O12": {"Vzz_1e21_V_per_m2": 13.2, "asymmetry": 0.04, "isotope": "17O", "quadrupole_coupling_size_MHz": 8.19, "highest_NQR_line_MHz": 2.46}, "O13": {"Vzz_1e21_V_per_m2": 8.06, "asymmetry": 0.09, "isotope": "17O", "quadrupole_coupling_size_MHz": 4.99, "highest_NQR_line_MHz": 1.5}, "O14": {"Vzz_1e21_V_per_m2": 7.72, "asymmetry": 0.07, "isotope": "17O", "quadrupole_coupling_size_MHz": 4.78, "highest_NQR_line_MHz": 1.43}}}, "ground_state": {"method": "r²SCAN+U", "program": "dft", "energy_above_hull_meV_per_atom": 21, "magnetic_order": "antiferromagnetic"}, "notes_on_the_results": {"notes": ["By Löwdin's projections, Mn1's d orbitals hold 4.97 electrons, and dxy + dx²−y² − (dxz + dyz)/2 − dz² is −0.03, with z along the axis of Vzz; Mn2's d orbitals hold 4.97 electrons, and dxy + dx²−y² − (dxz + dyz)/2 − dz² is +0.04, with z along the axis of Vzz. These counts move charge from anions to cations, so they compare only between sites with like neighbours, and to about 0.03 electron. A positive imbalance makes Vzz more positive, but uneven p orbitals, which aren't counted, often outweigh it.", "Where the asymmetry is near 1, Vzz's sign and axis say little."]}, "run_times": {"this_property": ["r²SCAN+U single point with electric field gradients (80 atoms, 48 k-points, spin-polarised): 8.0 min on 16 vCPUs (AMD EPYC).", "r²SCAN+U single point (80 atoms, 48 k-points, spin-polarised): 15 min on 16 vCPUs (AMD EPYC).", "Together these used 6.1 vCPU-hours."]}}